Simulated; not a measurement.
{"formula": "Ti10CoSb5", "space_group": "I422", "property": "magnetic moments under pressure", "method": {"name": "r²SCAN, from cells of slightly less and more volume with the shape and atoms relaxed, at 0 K", "program": "dft", "known_error": "In our tests of r²SCAN on three strongly magnetic metals, the net moment's fall with pressure was within 12% of the measured one in two of them, but three times too small in YFe₂, and in 29 crystals whose d ln m/d ln V was 1 or more, another meta-GGA found no magnetic order in half, and typically differed by a factor of two in the rest."}, "notes": ["The values leave out spin–orbit coupling.", "The remaining notes are on the crystal's structure and ground state.", "r²SCAN puts the magnetic metals Cr, Fe and Co too low in energy beside many of their compounds, so one that has been made can seem unstable, most of all where that element is among its competing phases.", "r²SCAN can give a metal moments that are too large, or that the real one lacks, and can choose the wrong order."], "caution": "The crystal's structure or ground state is in some doubt; see the notes after the results.", "structure": {"cell": {"a": 10.45, "c": 5.228}, "sites": [["Ti", "4c", 0, 0.5, 0], ["Ti", "16k", 0.0748, 0.2177, 0.2384], ["Co", "2a", 0, 0, 0], ["Sb", "2b", 0, 0, 0.5], ["Sb", "8j", 0.1636, 0.6636, 0.25]], "relaxed_in": "r²SCAN", "starting_structure": "a calculated one, made by putting other elements into a structure from the Materials Project or the Crystallography Open Database and relaxing it with the learned potential PET-OMat"}, "values": {"log_moment_slope_with_log_volume": 4.48, "hydrostatic_bulk_modulus_GPa": 124}, "ground_state": {"method": "r²SCAN", "program": "dft", "energy_above_hull_meV_per_atom": 5, "magnetic_order": "antiferromagnetic", "kind_of_order_is_decided_in_this_method": false}, "notes_on_the_results": {"notes": ["With 2% less and more volume (steps of 0.02 in ln V), and the shape and atoms relaxed, in the same magnetic order, the pressure changes by +2.60 and −2.36 GPa, which is a bulk modulus of 124 GPa. Each 1% of volume changes a by 0.29% and c by 0.41%.", "The integral of the spin density's size, which is 0.23 μB per atom, changes by −7.68% when squeezed and by +10.26% when stretched, so d ln m/d ln V is 4.48.", "The remaining notes are on the crystal's structure and ground state.", "The magnetic order is undecided, since the lowest states are too close to rank with confidence.", "A non-collinear magnetic order, of which none was calculated, is likely to be lower.", "In its magnetic order, a distortion shifts atoms by up to 0.01 Å, which is averaged out in the structure that is given."]}, "run_times": {"this_property": ["r²SCAN relaxation in a fixed cell, 7 runs (32 atoms, 175 k-points, spin-polarised): from 7.4 min (4 steps) to 19 min (5 steps) on 16 vCPUs (Intel Xeon), summing to 80 min."]}}